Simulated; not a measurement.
{"formula": "LiTi2O4", "space_group": "Fd-3m", "property": "relaxed structure and ground state", "method": {"name": "revPBE", "program": "dft", "in_general": "The crystal is relaxed with density functional theory in a plane-wave PAW code, using revPBE, a GGA functional, with spin. DFT starts from a learned potential's guess (PET-MAD or PET-OMat) where that lies near the starting structure, and from the starting structure too where the guess goes far. A few collinear magnetic orders are tried wherever a moment survives, and the relaxation keeps the starting symmetry unless such an order lowers it. All this is at 0 K, for perfectly ordered crystals, without zero-point energy, spin–orbit coupling, a Hubbard U or long-range dispersion forces."}, "structure": {"origin_choice": 2, "cell": {"a": 8.505}, "sites": [["Li", "8a", 0.125, 0.125, 0.125], ["Ti", "16d", 0.5, 0.5, 0.5], ["O", "32e", 0.263, 0.263, 0.263]], "relaxed_in": "revPBE", "starting_structure": "a measured one from the Crystallography Open Database", "before_relaxation": {"space_group": "Fd-3m", "origin_choice": 2, "cell": {"a": 8.391}, "sites": [["Li", "8a", 0.125, 0.125, 0.125], ["Ti", "16d", 0.5, 0.5, 0.5], ["O", "32e", 0.265, 0.265, 0.265]]}}, "values": {"volume_Å3_per_atom": 10.99, "density_g_per_cm3": 3.6, "formation_energy_eV_per_atom": -2.71, "band_gap_eV": 0.0, "magnetic_order": "none"}, "measured": ["Measured at an unlisted temperature: a = 8.391 Å (Deschanvres et al., Materials Research Bulletin, 1971; COD 1001100). The relaxed volume is 4.1% larger. In the measured cell, the relaxed fractional coordinates put every atom within 0.03 Å of its measured place."], "notes_on_the_results": {"notes": ["Relaxed LiTi₂O₄: space group Fd-3m, 14 atoms in the primitive cell, 10.99 Å³ per atom, 3.60 g/cm³", "Neighbours: Li has 4 O at 2.03 Å [LiO₄ tetrahedron]. Ti has 6 O at 2.02 Å [TiO₆ octahedron, angles 84 to 96°]. O has 3 Ti at 2.02 Å and 1 Li at 2.03 Å. The shortest Ti–Ti distance is 3.01 Å, Li–Ti 3.53 Å and Li–Li 3.68 Å.", "Formation energy: −2.710 eV per atom, from bcc Li (space group Im-3m), hcp Ti (space group P6_3/mmc) and O₂ molecules.", "Magnetism: no moments. No lower state came from starting with parallel or opposed spins. The first, coarse run had moments, which died in the relaxation.", "Band gap (revPBE): none, so it is a metal. The density of states at the Fermi level, averaged over about 0.1 eV, is 0.46 per eV per atom."]}, "run_times": {"this_calculation": ["revPBE single point, 10 runs: from 3 s (14 atoms, 5×5×5 k-mesh, light settings) to 12 s (28 atoms, 64 k-points, spin-polarised, light settings) on 4 vCPUs (AMD EPYC), summing to 57 s.", "revPBE relaxation, 2 runs (14 atoms, 7×7×7 k-mesh, spin-polarised, 5 steps): 5 to 7 s each on 16 vCPUs (AMD EPYC).", "revPBE single point with band energies (14 atoms, 7×7×7 k-mesh, bands at 68 k-points): 6 s on 4 vCPUs (AMD EPYC).", "Together these used 7.4 vCPU-minutes."]}}